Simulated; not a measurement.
{"formula": "Rb2NdPuTe4", "space_group": "P2/m", "property": "band gap", "method": {"name": "HSE06, without phonons or spin–orbit coupling", "program": "our DFT code", "known_error": "We have no test on such magnets, and in our tests on four magnetic dioxides of actinides HSE06 missed the measured gap by 0.3 eV on average."}, "notes": ["Whether the gap is direct is judged in the zone of the magnetic cell, which is twice as large as the crystal's primitive cell and folds its bands.", "Spin–orbit coupling, which is left out, splits the 5f bands of plutonium, and may change this gap markedly.", "Real 4f levels can lie within the gap, and absorb light below it.", "HSE06 with spin–orbit coupling isn't set up here for magnets.", "The remaining notes are on the crystal's structure and ground state.", "Nd is calculated as trivalent, with its 4f electrons held in the core, so their moment and levels are left out. Its PAW file is pslibrary's, regenerated with an added f projector that was set by agreement with VASP.", "A partly filled 5f shell has several states in r²SCAN, and a calculation can end in one that is up to 0.1 eV per atom above the lowest, with another gap and another ranking of the magnetic orders.", "Spin–orbit coupling, which is left out, splits the 5f bands of plutonium, and may change the band gap markedly.", "r²SCAN+rVV10 can choose the wrong magnetic order, or give one to a crystal that really has none."], "caution": "The crystal's structure or ground state is in some doubt; see the notes after the results.", "structure": {"cell": {"a": 8.008, "b": 4.601, "c": 8.821, "beta": 107.58}, "sites": [["Rb", "1a", 0, 0, 0], ["Rb", "1e", 0.5, 0.5, 0], ["Nd", "1f", 0, 0.5, 0.5], ["Pu", "1g", 0.5, 0, 0.5], ["Te", "2m", 0.237, 0, 0.7072], ["Te", "2n", 0.2664, 0.5, 0.2949]], "relaxed_in": "r²SCAN+rVV10", "starting_structure": "a calculated one from the Alexandria database"}, "values": {"band_gap_eV": 1.9, "gap_type": "indirect, but nearly direct", "least_direct_gap_eV": 1.91, "band_gap_with_spin_orbit_eV": null}, "ground_state": {"method": "r²SCAN+rVV10", "program": "our DFT code", "energy_above_hull_meV_per_atom": 0, "band_gap_eV": 0.84, "magnetic_order_without_4f_moments": "antiferromagnetic", "kind_of_order_is_decided_in_this_method": false}, "notes_on_the_results": {"notes": ["The remaining notes are on the crystal's structure and ground state.", "The ground state's moments on plutonium are the spins alone, without the orbital moments that spin–orbit coupling brings. The real moments on plutonium, and their order, may be quite different, or they may vanish."]}, "run_times": {"this_property": ["Our DFT code, HSE06 single point with band energies, 2 runs (16 atoms, 20 k-points, bands at 8 k-points, spin-polarised): 15 to 18 min each on 32 vCPUs (AMD EPYC).", "Our DFT code, PBEsol+U single point, 2 runs (16 atoms, 6 k-points, spin-polarised): 9 to 31 s each on 4 vCPUs (AMD EPYC).", "Our DFT code, PBEsol+U search for the lowest filling of the orbitals (16 atoms, 6 k-points, spin-polarised, light settings): 96 s on 4 vCPUs (AMD EPYC).", "Together these used 17 vCPU-hours."]}}